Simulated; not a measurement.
{"series": "Mn through monolayer h-BN with a single B vacancy, under biaxial tension", "what_changes": "the strain", "about": "These values are gathered from the members' own records, and the series may have further members that aren't given here. A pair of members is compared in the methods that have both. The methods disagree on it if two put it in opposite orders, each by more than any stated margin, and it's otherwise too close to tell if one is within that margin. Signs are counted likewise. A percentage is null where the mean size is within the margin. Agreement between methods doesn't show that they're right.", "quantities": [{"quantity": "the barrier for one neutral atom to pass through, from where it lands on the upper face (0 where it falls into the opening; a low one can hide a deep trap, as it leaves out the energy to get away), in eV", "methods_and_checks": ["Plane-wave PAW DFT in our DFT code, on a neutral, free-standing sheet. r²SCAN+rVV10 (in TaS₂ and NbS₂, rev-vdW-DF2) relaxed the minima and paths, which the learned potential PET-MAD-S 1.6 proposed, and the other functionals are single points at its structures. The barriers are unchecked, as we found no measured one for a metal's passage through a known opening. Against related measurements, mostly on supported sheets or bulk crystals, r²SCAN+rVV10 missed two of our marks. Taking a top under the free atom's energy plus 0.3 eV as passable, it gave 4 of 5 reported outcomes (3 of them inferred with DFT's help), but not the only one that was blocked, Au at bilayer silica. For K on graphene it gave a binding 46% (0.46 eV) stronger, and a height just over 7% lower, than those on graphite, against marks of 25% and 7%. It met our marks on 6 bond lengths in graphene's holes (1.2% off on average; 4 are EXAFS fits of N-doped carbon powders) and on adatoms' sites and magnetism (5 of 6 right, but not Co's site). The search can miss a lower path or minimum. A second one, with other random starts and twice the effort, moved 5 of 58 random cases' barriers by over 0.1 eV: one down by 0.4 eV (53%), and four up by 8 to 14%. Another learned potential led DFT to a barrier over 0.1 eV lower in 2 of 27 (by 4 to 5%), and to such a deeper minimum in 1 of 28 (by 7% of its binding). Cells about twice as large moved 10 barriers by 0.05 eV on average (1.5% of their mean, but 45% of the smallest), and their binding energies by up to 7%, though the cases that depend most on the k-mesh weren't among them. In 4 cases VASP, on the same structures, differed by up to 0.02 eV in the barrier (at most 8%) and up to 0.13 eV in the binding energy (29% of that one)."], "members": [{"member": "0%", "note": "In r²SCAN+rVV10 the opening holds the atom 7.9 eV more tightly than the perfect sheet does, so getting away costs more than passing.", "r²SCAN+rVV10": 0.66, "HSE06+rVV10": 0.62, "rev-vdW-DF2": 0.75, "RPBE": 0.74}, {"member": "2%", "note": "In r²SCAN+rVV10 the opening holds the atom 8.0 eV more tightly than the perfect sheet does, so getting away costs more than passing.", "r²SCAN+rVV10": 0.47, "HSE06+rVV10": 0.41, "rev-vdW-DF2": 0.55, "RPBE": 0.56}, {"member": "4%", "note": "In r²SCAN+rVV10 the opening holds the atom 8.2 eV more tightly than the perfect sheet does, so getting away costs more than passing.", "r²SCAN+rVV10": 0.18, "HSE06+rVV10": 0.12, "rev-vdW-DF2": 0.24, "RPBE": 0.3}, {"member": "6%", "note": "A negative barrier means that those single points put the top's structure under the landing's, so that they show no barrier at that structure. In r²SCAN+rVV10 the opening holds the atom 8.4 eV more tightly than the perfect sheet does, so getting away costs more than passing.", "r²SCAN+rVV10": 0.01, "HSE06+rVV10": -0.01, "rev-vdW-DF2": 0.02, "RPBE": 0.03}], "agreement": {"margin": 0.1, "all methods": {"on_each_member's_sign": {"agree": 3, "disagree": 0, "too_close_to_tell": 1}, "on_each_pair's_order": {"agree": 6, "disagree": 0}}, "HSE06+rVV10 against r²SCAN+rVV10": {"on_each_member's_sign": {"agree": 3, "disagree": 0, "too_close_to_tell": 1}, "on_each_pair's_order": {"agree": 6, "disagree": 0}, "mean_difference": -0.045, "mean_absolute_difference_as_percent_of_the_mean_size": 13.6, "mean_absolute_difference_in_changes_between_members_as_percent_of_their_mean_size": 6.2}, "rev-vdW-DF2 against r²SCAN+rVV10": {"on_each_member's_sign": {"agree": 3, "disagree": 0, "too_close_to_tell": 1}, "on_each_pair's_order": {"agree": 6, "disagree": 0}, "mean_difference": 0.06, "mean_absolute_difference_as_percent_of_the_mean_size": 18.2, "mean_absolute_difference_in_changes_between_members_as_percent_of_their_mean_size": 11.6}, "RPBE against r²SCAN+rVV10": {"on_each_member's_sign": {"agree": 3, "disagree": 0, "too_close_to_tell": 1}, "on_each_pair's_order": {"agree": 6, "disagree": 0}, "mean_difference": 0.0775, "mean_absolute_difference_as_percent_of_the_mean_size": 23.5, "mean_absolute_difference_in_changes_between_members_as_percent_of_their_mean_size": 13.8}}}, {"quantity": "the atom's binding energy in the deepest minimum that was found at the opening with the sheet's atoms in their places, from the free atom (positive where it binds), in eV", "methods_and_checks": ["Plane-wave PAW DFT in our DFT code, on a neutral, free-standing sheet. r²SCAN+rVV10 (in TaS₂ and NbS₂, rev-vdW-DF2) relaxed the minima and paths, which the learned potential PET-MAD-S 1.6 proposed, and the other functionals are single points at its structures. The barriers are unchecked, as we found no measured one for a metal's passage through a known opening. Against related measurements, mostly on supported sheets or bulk crystals, r²SCAN+rVV10 missed two of our marks. Taking a top under the free atom's energy plus 0.3 eV as passable, it gave 4 of 5 reported outcomes (3 of them inferred with DFT's help), but not the only one that was blocked, Au at bilayer silica. For K on graphene it gave a binding 46% (0.46 eV) stronger, and a height just over 7% lower, than those on graphite, against marks of 25% and 7%. It met our marks on 6 bond lengths in graphene's holes (1.2% off on average; 4 are EXAFS fits of N-doped carbon powders) and on adatoms' sites and magnetism (5 of 6 right, but not Co's site). The search can miss a lower path or minimum. A second one, with other random starts and twice the effort, moved 5 of 58 random cases' barriers by over 0.1 eV: one down by 0.4 eV (53%), and four up by 8 to 14%. Another learned potential led DFT to a barrier over 0.1 eV lower in 2 of 27 (by 4 to 5%), and to such a deeper minimum in 1 of 28 (by 7% of its binding). Cells about twice as large moved 10 barriers by 0.05 eV on average (1.5% of their mean, but 45% of the smallest), and their binding energies by up to 7%, though the cases that depend most on the k-mesh weren't among them. In 4 cases VASP, on the same structures, differed by up to 0.02 eV in the barrier (at most 8%) and up to 0.13 eV in the binding energy (29% of that one)."], "members": [{"member": "0%", "r²SCAN+rVV10": 8.11, "HSE06+rVV10": 7.72, "rev-vdW-DF2": 8.31, "RPBE": 7.68}, {"member": "2%", "r²SCAN+rVV10": 8.17, "HSE06+rVV10": 7.8, "rev-vdW-DF2": 8.39, "RPBE": 7.6}, {"member": "4%", "r²SCAN+rVV10": 8.39, "HSE06+rVV10": 8.0, "rev-vdW-DF2": 8.62, "RPBE": 7.78}, {"member": "6%", "r²SCAN+rVV10": 8.59, "HSE06+rVV10": 8.21, "rev-vdW-DF2": 8.81, "RPBE": 7.97}], "agreement": {"margin": 0.1, "all methods": {"on_each_member's_sign": {"agree": 4, "disagree": 0}, "on_each_pair's_order": {"agree": 4, "disagree": 0, "too_close_to_tell": 2}}, "HSE06+rVV10 against r²SCAN+rVV10": {"on_each_member's_sign": {"agree": 4, "disagree": 0}, "on_each_pair's_order": {"agree": 5, "disagree": 0, "too_close_to_tell": 1}, "mean_difference": -0.382, "mean_absolute_difference_as_percent_of_the_mean_size": 4.6, "mean_absolute_difference_in_changes_between_members_as_percent_of_their_mean_size": 4.2}, "rev-vdW-DF2 against r²SCAN+rVV10": {"on_each_member's_sign": {"agree": 4, "disagree": 0}, "on_each_pair's_order": {"agree": 5, "disagree": 0, "too_close_to_tell": 1}, "mean_difference": 0.218, "mean_absolute_difference_as_percent_of_the_mean_size": 2.6, "mean_absolute_difference_in_changes_between_members_as_percent_of_their_mean_size": 5.4}, "RPBE against r²SCAN+rVV10": {"on_each_member's_sign": {"agree": 4, "disagree": 0}, "on_each_pair's_order": {"agree": 4, "disagree": 0, "too_close_to_tell": 2}, "mean_difference": -0.558, "mean_absolute_difference_as_percent_of_the_mean_size": 6.7, "mean_absolute_difference_in_changes_between_members_as_percent_of_their_mean_size": 36.7}}}]}